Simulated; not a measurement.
{"formula": "TiMoN2", "space_group": "P4/mmm", "property": "electric field gradients and quadrupole couplings", "method": {"name": "r²SCAN", "program": "dft", "known_error": "In our tests on 74 crystals, none a known magnet or with a U, 83 quadrupole couplings lay typically 10% from the measured ones, but small ones can be far off, and in four salts with nearly degenerate d orbitals Fe's Mössbauer splittings were mostly 1.6 to 3 times too large."}, "notes": ["The gradients are for atoms at rest. Vzz is the tensor's principal value of largest size. A coupling is the size of eQVzz/h, for the isotope's tabulated quadrupole moment Q (Stone, IAEA, INDC(NDS)-0833, 2021). A site's number counts its element's sites in the structure's order.", "The gradients are those of the magnetic state, whose order, uneven filling of the orbitals or slight distortion can give a site a gradient or an asymmetry that the structure's symmetry forbids. Where it makes a site's atoms differ, the largest is given. An NQR line leaves out the hyperfine field of that order, which would split it."], "caution": "Some of these results are doubtful; see the notes after them.", "structure": {"cell": {"a": 3.03, "c": 4.3}, "sites": [["Ti", "1a", 0, 0, 0], ["Mo", "1d", 0.5, 0.5, 0.5], ["N", "1b", 0, 0, 0.5], ["N", "1c", 0.5, 0.5, 0]], "relaxed_in": "r²SCAN", "starting_structure": "an ordered model of a disordered alloy, made by putting other elements into a structure from the Materials Project or the Crystallography Open Database and relaxing it with the learned potential PET-OMat"}, "values": {"sites": {"Ti": {"Vzz_1e21_V_per_m2": 1.42, "asymmetry": 0.0, "isotope": "49Ti", "quadrupole_coupling_size_MHz": 8.45, "highest_NQR_line_MHz": 1.81}, "Mo": {"Vzz_1e21_V_per_m2": -2.43, "asymmetry": 0.0, "isotope": "95Mo", "quadrupole_coupling_size_MHz": 1.29, "highest_NQR_line_MHz": 0.388}, "N1": {"Vzz_1e21_V_per_m2": -1.02, "asymmetry": 0.0, "Vzz_axis": "along c (towards a neighbouring Ti)", "isotope": "14N", "quadrupole_coupling_size_MHz": 0.503, "highest_NQR_line_MHz": 0.378}, "N2": {"Vzz_1e21_V_per_m2": 1.28, "asymmetry": 0.0, "Vzz_axis": "along c (towards a neighbouring Mo)", "isotope": "14N", "quadrupole_coupling_size_MHz": 0.631, "highest_NQR_line_MHz": 0.473}}}, "ground_state": {"method": "r²SCAN", "program": "dft", "energy_above_hull_meV_per_atom": 195, "magnetic_order": "antiferromagnetic"}, "notes_on_the_results": {"notes": ["By Löwdin's projections, N1's p orbital along the axis of Vzz holds 1.45 electrons, and the two across it 1.40 each on average; N2's p orbital along the axis of Vzz holds 1.39 electrons, and the two across it 1.45 each on average. These counts move charge from anions to cations, so they compare only between sites with like neighbours, and to about 0.03 electron. In our tests an imbalance of under 0.2 electron followed the gradient poorly.", "At Ti and Mo, a coarser mesh of k-points may change the gradient by up to a quarter, or by 0.04 × 10²¹ V/m² where it is small.", "The remaining notes are on the crystal's structure and ground state.", "Only some starts reach its moments, and DFT often gives such a metal moments that the real one lacks, so this one's may not be real."]}, "run_times": {"this_property": ["r²SCAN single point with electric field gradients, 2 runs (8 atoms, spin-polarised): 17 s (2,304 k-points) and 22 s (5,096 k-points) on 16 vCPUs (AMD EPYC).", "r²SCAN single point (8 atoms, 1,024 k-points, spin-polarised): 28 s on 4 vCPUs (AMD EPYC).", "Together these used 12 vCPU-minutes."]}}